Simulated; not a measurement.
{"formula": "CaPdCuP2", "space_group": "I-4m2", "property": "optical response and colour of a metal", "method": {"name": "r²SCAN", "program": "dft", "known_error": "In our tests on 21 metals, its reflectance near 633 nm missed the measured one by 4 percentage points in the median, but by 19 to 28 in copper, TiN and AuAl₂, and in an earlier test by 38 in VN."}, "notes": ["The spectrum is that of independent particles, without local fields or spin–orbit coupling. The free electrons' damping isn't calculated, but taken as 0.1 eV. The transitions between bands are smeared by 0.1 eV, and their lifetimes, which would smooth peaks and dips, are left out.", "A reflectance is a flat surface's at normal incidence, and the colour is that of its mirror reflection in daylight. They and ε are means over polarisations. The film is free-standing and has that mean ε, and the sunlight is AM1.5G. The sphere is far smaller than the wavelength, and a value for a range is a mean over photon energy. The dip is the lowest clear local minimum from 390 to 750 nm, and its place is only rough.", "r²SCAN puts the filled d bands of Cu too high, so any transitions from them begin too low, in a true metal by some tenths of an eV.", "The lowest plasmon is taken as the first energy at which ε₁ rises through zero with an ε₂ under 2, or under 5 if that zero is sharp. The strongest peak of energy loss can lie far higher. Over 8 eV ε₁ often grazes zero, so the plasmon can be many eV wide, and another zero could have counted. Its energy hasn't been tested against measurement."], "values": {"unscreened_plasma_energy_of_free_electrons_eV": 4.54, "least_unscreened_plasma_energy_over_polarisations_eV": 4.45, "polarisation_of_plasmon_and_onset": "none, as they are those of the mean ε", "lowest_plasmon_eV": 16.47, "interband_onset_eV": null, "reflectance_percent": {"450 nm": 39, "550 nm": 41, "633 nm": 42, "650 nm": 43}, "permittivity_at_633_nm": {"ε1": 1.1, "ε2": 17}, "dip_in_reflectance": {"wavelength_nm": 420, "reflectance_percent": 37}, "interband_ε2": {"0.5 eV": 7.3, "0.75 eV": 8.4, "1 eV": 5.2, "1.25 eV": 5.4, "1.5 eV": 10, "2 eV": 16, "3 eV": 7.6, "5 eV": 7.9}, "colour_CIELAB": {"L*": 70, "a*": 0, "b*": 3, "C*": 3}, "sunlight_absorbed_by_an_opaque_piece_percent": 54, "daylight_through_a_10_nm_film_percent": 36, "width_of_hyperbolic_range_eV": 0.1, "absorption_of_a_small_sphere_in_water_um2_per_um3": {"400 to 700 nm": 14, "700 to 1350 nm": 10}, "mean_interband_ε2_from_800_to_2500_nm": 7.0}, "structure": {"cell": {"a": 4.043, "c": 9.82}, "sites": [["Ca", "2a", 0, 0, 0], ["Pd", "2c", 0, 0.5, 0.25], ["Cu", "2d", 0, 0.5, 0.75], ["P", "4e", 0, 0, 0.3872]], "relaxed_in": "r²SCAN", "starting_structure": "a calculated one from the Alexandria database"}, "ground_state": {"method": "r²SCAN", "program": "dft", "energy_above_hull_meV_per_atom": 5, "magnetic_order": "none"}, "notes_on_the_results": {"notes": ["The free electrons' plasma energy is 4.54 eV (4.5 across c and 4.7 along c). The mean ε₁ first rises through zero at 1.12 eV, but with an ε₂ of 5.9 that is too damped to count as a plasmon. The lowest zero that is sharp, or has little loss, is the plasmon at 16.47 eV.", "Up to 8 eV, the mean ε₂ of the transitions between bands has local peaks of 8.6 at 0.7 eV, 20 at 1.8 eV and 12 at 3.5 eV. It is already over 1 at 0.3 eV, the lowest energy that is looked at, so no onset is given. A clear window, in which it stays under 1 just above the plasmon, is looked for only where the plasmon lies under 5 eV.", "At 633 nm, by axis, ε is 4.8 + 7.5i across c and −6.4 + 36i along c. Depending on the polarisation, it reflects 31% across c and 66% along c, a contrast of 35 points.", "Between 0.5 and 5 eV, a small sphere of it in water absorbs with its most prominent peak at 1.26 eV, where its cross-section for each volume is 18 μm² per μm³ and ε is −2.4 + 5.0i for the polarisation that absorbs most. By 5 eV that cross-section has risen further, to 49. The sphere's plasmon needs ε₁ near −3.5 and a small ε₂.", "From 1.02 eV to 1.12 eV the crystal is hyperbolic: ε₁ is negative for one polarisation and positive for another, and in both larger in size than ε₂. The loss matters least at 1.04 eV, where ε is −9.2 + 7.5i across c and 6.7 + 4.9i along c. Its lower end is set by the positive ε₁, and just beyond it ε is 4.6 + 5.1i along c. Its upper end is set by the negative ε₁, and just beyond it ε is −6.2 + 6.2i across c."]}, "run_times": {"this_property": ["r²SCAN single point with independent-particle optics (5 atoms, 864 k-points, 64 bands, k·p interpolation between the k-points): 40 s on 4 vCPUs (AMD EPYC)."]}}